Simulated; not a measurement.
{"title": "In in place of Ga, by its depth in H-covered GaN(0001)-2×2 with N adatoms", "sort": "surface segregation", "process": "epitaxy on GaN from the vapour, or its doping, pretreatment or contamination", "equation": "In (deep) + Ga (shallow) → In (shallow) + Ga (deep)", "surface": "H-covered GaN(0001)-2×2 with N adatoms: the face that ends in Ga, with one adatom over a hollow and one rest atom in each 2×2 unit. Each dangling bond bears H.", "series": [{"series": "surface segregation, as the dopant changes (its sublattice: cation sites; crystal: GaN; face: (0001)-2×2 with N adatoms; cover: H)", "what_changes": "the dopant", "here": "In"}, {"series": "surface segregation, as the face changes (dopant: In; its sublattice: cation sites; crystal: GaN; cover: H)", "what_changes": "the face", "here": "(0001)-2×2 with N adatoms"}, {"series": "surface segregation, as the crystal changes (dopant: In; its sublattice: cation sites; face: (0001)-2×2 with N adatoms; cover: H)", "what_changes": "the crystal", "here": "GaN"}], "method": {"slab": "The slab has 10 atomic layers, and was built at the bulk's r²SCAN+rVV10 lattice constants. Its lowest two layers are held, as is the underside's ending of H on three dangling bonds in four and BF₃ on the fourth. The top's reconstruction and cover were chosen, and weren't tested against others. The dopant was relaxed from the lattice's sites. No other form, such as an interstitial, was searched for. For this record DFT relaxed all but the 45 held atoms of the slab's 150 (Ga₅₉InB₃N₆₃H₁₅F₉), in a periodic cell of 11.01 by 11.01 Å at 120° (1.05 nm²) that is 27.5 Å high.", "dft": "Plane-wave PAW DFT in our DFT code, with a cutoff of 570 eV (around which the plane waves fade out), a 2×2 mesh of k-points shifted from Γ by 0.5 and 0.5 of a step, Gaussian smearing of 0.02 eV and a dipole correction. Structures were converged on r²SCAN+rVV10's own forces, to 0.03 eV/Å unless a doubt says otherwise, by our optimiser, in which a learned potential only chooses the next point. Each energy is then a single point with a search for lower electronic states, magnetic ones included. The values in HSE06-D3(BJ), rev-vdW-DF2, RPBE and ωB97M-V are such single points on r²SCAN+rVV10's structures, and not those methods' own minima or saddles. RPBE has no dispersion term, so can put a state that dispersion binds, as it does a large adsorbed molecule, far too high.", "search": "Each slab was relaxed by DFT from the built lattice, with no search for rebuilt forms, so a lower form may exist."}, "known_errors": ["This sort of step missed our check against measurements. Against 6 measured segregation enthalpies on Si(001) and Ge(001), r²SCAN+rVV10 was off by 0.29 eV on average (53% of their mean size), and too low in 4. On the same structures the error was 0.30 eV (53%) in HSE06-D3(BJ), 0.26 eV (47%) in rev-vdW-DF2, 0.28 eV (51%) in RPBE. Of 9 differences over 0.3 eV between those cases, r²SCAN+rVV10 had the right sign in 8, and was off by 0.39 eV (72%) on average. The references are all one laboratory's, from growth that may not have reached equilibrium, and no compound was checked.", "On our structures, mostly of non-metals, VASP's single points repeated 133 of r²SCAN+rVV10's barriers to 0.008 eV on average (1% of their mean size), and 159 reaction energies to 0.012 eV (1%). A finer k-mesh moved such values by under 0.01 eV on average (under 1%), and by 0.17 eV at most.", "Segregation energies can depend more on the k-mesh than that average, where the dopant gives a carrier. A dopant can also give its carrier to the surface's own states, and its energy then needn't have levelled off by the deep reference's layer.", "Energies are electronic ones, extrapolated to no smearing, with no zero-point, thermal or entropy terms and no spin–orbit coupling. They hold for this slab and coverage, and the slab's size wasn't varied for this case."], "values": [{"quantity": "segregation energy to the top atomic layer (a covered site)", "definition": "The neutral slab's energy with the In atom there, less that with it in the fifth atomic layer, so it's negative where the shallower site is favoured. There is one In atom to 105 Å² of the face, so neither state is the dilute bulk's. Where a layer has several such sites, the lowest counts. In a covered site the In atom starts bonded to that site's H.", "eV": {"r²SCAN+rVV10": -0.22, "HSE06-D3(BJ)": -0.19, "rev-vdW-DF2": -0.23, "RPBE": -0.23, "ωB97M-V": -0.22}, "agreement": "The slab's 4 methods with dispersion agree on the sign, and span 0.04 eV, or 18% of r²SCAN+rVV10's value. RPBE, without dispersion, has the same sign as r²SCAN+rVV10."}, {"quantity": "segregation energy to the top atomic layer (a site that bears an adatom)", "definition": "As for the value before, at this site.", "eV": {"r²SCAN+rVV10": -0.7, "HSE06-D3(BJ)": -0.67, "rev-vdW-DF2": -0.62, "RPBE": -0.61, "ωB97M-V": -0.69}, "agreement": "The slab's 4 methods with dispersion agree on the sign, and span 0.08 eV, or 11% of r²SCAN+rVV10's value. RPBE, without dispersion, has the same sign as r²SCAN+rVV10."}, {"quantity": "segregation energy to the third atomic layer", "definition": "As for the value before, at this site.", "eV": {"r²SCAN+rVV10": -0.7, "HSE06-D3(BJ)": -0.69, "rev-vdW-DF2": -0.65, "RPBE": -0.66, "ωB97M-V": -0.71}, "agreement": "The slab's 4 methods with dispersion agree on the sign, and span 0.06 eV, or 9% of r²SCAN+rVV10's value. RPBE, without dispersion, has the same sign as r²SCAN+rVV10."}], "states": {"about": "All of these are r²SCAN+rVV10's, unless a key names another method. An atom's number is its place in the cell, and a bonded neighbour is any atom within about 1.3 times the sum of the covalent radii, which at a saddle can be a mere contact. A slab's gap and edges are those of the whole thin slab at its k-points, surface states and underside included, so they aren't the material's own. Those points omit Γ, so they can overstate even the slab's gap, and serve only to compare states. The dipole is the whole cell's, and is positive where its positive end is on top.", "each": [{"state": "In in the top atomic layer (a covered site)", "formula": "Ga₅₉InB₃N₆₃H₁₅F₉", "forms_relaxed_by_dft": 1, "bonded_neighbours_Å": {"In3": "H150 1.73, N15 2.13, N17 2.13, N13 2.13"}, "bader_charges_e": {"In3": 1.41}, "gap_eV": {"r²SCAN+rVV10": 2.66, "HSE06-D3(BJ)": 3.5}, "band_edges_from_the_vacuum_eV": {"r²SCAN+rVV10": {"highest_filled": -5.52, "lowest_empty": -2.86}, "HSE06-D3(BJ)": {"highest_filled": -5.99, "lowest_empty": -2.48}}, "dipole_e_Å": 1.53, "positions_Å": "In3 0.92 1.59 19.26; N13 1.86 -0.04 18.26; N15 -0.96 1.59 18.26; N17 1.86 3.21 18.26; H150 0.92 1.59 20.99"}, {"state": "In in the top atomic layer (a site that bears an adatom)", "formula": "Ga₅₉InB₃N₆₃H₁₅F₉", "forms_relaxed_by_dft": 1, "bonded_neighbours_Å": {"In6": "N20 2.14, N17 2.14, N16 2.16, N143 2.21"}, "bader_charges_e": {"In6": 1.56}, "gap_eV": {"r²SCAN+rVV10": 2.6, "HSE06-D3(BJ)": 3.44}, "band_edges_from_the_vacuum_eV": {"r²SCAN+rVV10": {"highest_filled": -5.42, "lowest_empty": -2.81}, "HSE06-D3(BJ)": {"highest_filled": -5.88, "lowest_empty": -2.45}}, "dipole_e_Å": 1.57, "positions_Å": "In6 3.62 3.26 19.25; N16 4.66 1.45 18.70; N17 1.71 3.16 18.29; N20 4.66 4.87 18.29; N143 2.65 4.93 20.33"}, {"state": "In in the third atomic layer", "formula": "Ga₅₉InB₃N₆₃H₁₅F₉", "forms_relaxed_by_dft": 2, "bonded_neighbours_Å": {"In28": "N42 2.13, N37 2.13, N40 2.13, N16 2.30"}, "bader_charges_e": {"In28": 1.55}, "gap_eV": {"r²SCAN+rVV10": 2.63, "HSE06-D3(BJ)": 3.46}, "band_edges_from_the_vacuum_eV": {"r²SCAN+rVV10": {"highest_filled": -5.47, "lowest_empty": -2.84}, "HSE06-D3(BJ)": {"highest_filled": -5.94, "lowest_empty": -2.47}}, "dipole_e_Å": 1.59, "positions_Å": "N16 4.59 1.59 18.97; In28 4.59 1.59 16.67; N37 3.62 -0.08 15.74; N40 6.51 1.59 15.74; N42 3.62 3.25 15.75"}, {"state": "In in the fifth atomic layer", "formula": "Ga₅₉InB₃N₆₃H₁₅F₉", "forms_relaxed_by_dft": 2, "bonded_neighbours_Å": {"In54": "N64 2.10, N68 2.11, N65 2.11, N42 2.11"}, "bader_charges_e": {"In54": 1.58}, "gap_eV": {"r²SCAN+rVV10": 2.69, "HSE06-D3(BJ)": 3.53}, "band_edges_from_the_vacuum_eV": {"r²SCAN+rVV10": {"highest_filled": -5.53, "lowest_empty": -2.84}, "HSE06-D3(BJ)": {"highest_filled": -6.0, "lowest_empty": -2.47}}, "dipole_e_Å": 1.55, "positions_Å": "N42 3.68 3.15 15.98; In54 3.68 3.16 13.87; N64 4.66 1.46 13.12; N65 1.70 3.19 13.13; N68 4.64 4.89 13.13"}]}, "run_times": ["r²SCAN+rVV10 relaxation in our DFT code, with the learned potential PET-MAD choosing the steps, 6 runs (150 atoms): 115 to 251 s each on 16 vCPUs (AMD EPYC, Intel Xeon).", "r²SCAN+rVV10 single point in our DFT code, with a search for lower electronic states, 6 runs (150 atoms): 180 to 289 s each on 16 vCPUs (AMD EPYC).", "rev-vdW-DF2 single point in our DFT code, with a search for lower electronic states, 4 runs (150 atoms): 156 to 208 s each on 16 vCPUs (AMD EPYC, Intel Xeon).", "RPBE single point in our DFT code, with a search for lower electronic states, 4 runs (150 atoms): 122 to 161 s each on 16 vCPUs (AMD EPYC).", "HSE06-D3(BJ) single point in our DFT code, with a search for lower electronic states, 3 runs (150 atoms): 29 to 35 s each on one H100.", "ωB97M-V single point in our DFT code, with a search for lower electronic states, 3 runs (150 atoms): 68 to 71 s each on one H200.", "HSE06-D3(BJ) single point in our DFT code, with a search for lower electronic states (150 atoms): 27 s on one H200.", "ωB97M-V single point in our DFT code, with a search for lower electronic states (150 atoms): 73 s on one H100."]}